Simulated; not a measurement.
{"property": "segregation of a dopant, solute or vacancy to a planar fault", "host": "Cu", "host_structure": "fcc", "fault": "coherent twin boundary on (1 1 1)", "guest": "Ni on a site of Cu", "series": ["Guests on sites of Cu at the coherent twin boundary on (1 1 1) in fcc Cu"], "definition": "A segregation energy is that of the cell with the guest at a site, less that with it at the reference, 8.3 Å from the fault's middle. A negative one means that the fault binds the guest.", "method": "r²SCAN, with plane waves and PAW, in a fixed periodic cell of 192 sites, in which the faults lie 17 Å apart and the guest 8.8 Å from its images. The learned potential PET-MAD, which knows no charge, relaxed 15 starts, with the guest or its neighbours pushed off each site. r²SCAN relaxed every atom, from each ideal site, keeping each start's symmetry. The plane waves faded out smoothly about a cutoff of 480 eV, with Gaussian smearing of 0.2 eV, and energies are taken to zero width. It was relaxed on 4×4×1 k-points, and its energy is on 7×7×2. The DFT code's search for lower electronic states ran on each final structure, on the coarser mesh, and included magnetic ones. PBEsol and RPBE repeated the main sites as single points on r²SCAN's structures, at 360 and 360 eV. The structures were scaled by 0.997 for PBEsol and 1.027 for RPBE, which brings the pure host to that functional's own volume. There is no spin–orbit coupling, and no vibration or temperature. Neighbours are listed out to 3.08 Å, or to 1.22 times the nearest one's distance if that is more.", "known_errors": "No segregation energy has been checked directly. The changes that they imply in an intrinsic fault's energy missed their check against four measured alloys of Cu and Ag, with 5 to 10% of solute: all fell, as measured, but the median error was 75% (8 mJ/m²), and the three of Cu fell too far. Wider or longer cells, or denser k-meshes, moved the energies of ten substitutional solutes in nonmagnetic elemental metals by 0.005 eV (5%) on average, and at most by 0.02. Larger cells weren't tried in compounds. A search with three times the starts and no symmetry changed one of 13 cases drawn at random, none of them an interstitial, by over 0.01 eV. That was Ni in TiN, by 0.06, which can leave its site in several directions. A metal's expansion is an estimate, corrected by the finer mesh's stress and a guessed stiffness, and can differ by 0.05 Å from its relaxed structure's.", "segregation_energy_on_the_site_nearest_the_fault's_middle_eV": {"r2SCAN": 0.021, "PBEsol": 0.021, "RPBE": 0.019}, "agreement": "The methods agree on the sign. They span 0.002, or 10% of their mean size.", "lowest_site_near_the_fault": {"height_ang": -4.13, "segregation_energy_eV": {"r2SCAN": -0.005, "PBEsol": -0.005, "RPBE": -0.003}}, "sites": [{"height_ang": 0.0, "segregation_energy_eV": {"r2SCAN": 0.021, "PBEsol": 0.021, "RPBE": 0.019}, "r2SCAN": {"without_the_guest": {"stacking": "hexagonal", "neighbours_ang": "12 Cu at 2.530", "bader_charge_e": 0.0}, "neighbours_ang": "12 Cu at 2.518", "move_off_the_site_ang": 0.0, "bader_charge_e": -0.08, "segregation_on_the_coarser_mesh_eV": 0.017}}, {"height_ang": -2.07, "segregation_energy_eV": {"r2SCAN": 0.006, "PBEsol": 0.006, "RPBE": 0.006}, "r2SCAN": {"without_the_guest": {"stacking": "cubic", "neighbours_ang": "9 Cu at 2.528, 3 Cu at 2.532", "bader_charge_e": 0.0}, "neighbours_ang": "9 Cu at 2.515, 3 Cu at 2.520", "move_off_the_site_ang": 0.0, "bader_charge_e": -0.08, "segregation_on_the_coarser_mesh_eV": 0.004}}, {"height_ang": -4.13, "segregation_energy_eV": {"r2SCAN": -0.005, "PBEsol": -0.005, "RPBE": -0.003}, "r2SCAN": {"without_the_guest": {"stacking": "cubic", "neighbours_ang": "12 Cu at 2.528", "bader_charge_e": 0.0}, "neighbours_ang": "12 Cu at 2.516", "move_off_the_site_ang": 0.0, "bader_charge_e": -0.08, "segregation_on_the_coarser_mesh_eV": -0.001}}, {"height_ang": -6.2, "segregation_energy_eV": {"r2SCAN": -0.001}, "r2SCAN": {"without_the_guest": {"stacking": "cubic", "neighbours_ang": "12 Cu at 2.528", "bader_charge_e": 0.0}, "neighbours_ang": "12 Cu at 2.516", "move_off_the_site_ang": 0.0, "bader_charge_e": -0.08, "segregation_on_the_coarser_mesh_eV": 0.001}}, {"height_ang": -8.26, "role": "the reference", "stands_at_eV": 0.0, "r2SCAN": {"without_the_guest": {"stacking": "cubic", "neighbours_ang": "12 Cu at 2.528", "bader_charge_e": 0.0}, "neighbours_ang": "12 Cu at 2.516", "move_off_the_site_ang": 0.0, "bader_charge_e": -0.08}}], "change_in_the_fault's_energy_for_each_percent_of_those_sites_mJ_per_m2": {"about": "It's an estimate for dilute guests spread at random, with no segregation. One part sums the energies on the 5 atomic planes of Cu nearest the fault, and is uncertain by about 0.7, from the reference alone. The other is from the fault's own stress, as each per cent changes the lattice by −0.038%, taken as alike along all axes.", "r2SCAN": 0.6, "its_parts": {"from_the_sites": 0.7, "from_the_lattice": -0.1}}, "relaxation_volume_at_the_reference_from_the_cell's_pressure_r2SCAN_ang3": -1.3, "clean_fault_r2SCAN": {"energy_mJ_per_m2": 24.3, "expansion_along_the_normal_ang": 0.01, "volume_for_each_site_ang3": 11.43}, "perfect_crystal_r2SCAN": {"space_group": "Fm-3m (225)", "unstrained_cell_to_which_the_indices_refer": {"a_ang": 3.576, "b_ang": 3.576, "c_ang": 3.576, "alpha": 90.0, "beta": 90.0, "gamma": 90.0}, "bulk_modulus_at_fixed_shape_and_sites_GPa": 162}, "structures_r2SCAN": {"about": "The atoms are those nearest the guest, in Å from it, with z along the fault's normal.", "cell_ang": [[7.585, -4.379, 0.0], [0.0, 8.759, 0.0], [0.0, 0.0, 33.043]], "at_a_height_of_0.0_ang": ["Ni 0.000 0.000 0.000", "Cu 1.260 2.179 0.000", "Cu 2.517 0.002 0.000", "Cu -1.257 -2.180 0.000", "Cu 1.257 -2.180 0.000", "Cu -2.517 0.002 0.000", "Cu -1.260 2.179 0.000", "Cu -1.258 0.726 -2.059", "Cu -1.258 0.726 2.059", "Cu 0.000 -1.453 -2.059", "Cu 0.000 -1.453 2.059", "Cu 1.258 0.726 -2.059", "Cu 1.258 0.726 2.059", "Cu -2.529 -1.460 -2.067", "Cu -2.529 -1.460 2.067", "Cu 2.529 -1.460 -2.067", "Cu 2.529 -1.460 2.067", "Cu 0.000 2.920 -2.067", "Cu 0.000 2.920 2.067", "Cu -3.790 -2.188 0.000", "Cu 0.000 4.376 0.000", "Cu 3.790 -2.188 0.000", "Cu -1.264 -0.730 -4.129", "Cu -1.264 -0.730 4.129", "Cu 0.000 1.460 -4.129", "Cu 0.000 1.460 4.129", "Cu 1.264 -0.730 -4.129", "Cu 1.264 -0.730 4.129", "Cu 3.791 0.729 -2.067", "Cu 3.791 0.729 2.067"], "at_the_reference": ["Ni 0.000 0.000 0.000", "Cu 1.258 0.726 -2.053", "Cu -1.258 -0.726 2.053", "Cu 1.258 -0.726 2.053", "Cu 0.000 -1.453 -2.053", "Cu 0.000 1.453 2.053", "Cu -1.258 0.726 -2.053", "Cu 1.258 2.180 0.000", "Cu 2.517 0.000 0.000", "Cu -1.258 -2.180 0.000", "Cu 1.258 -2.180 0.000", "Cu -2.517 0.000 0.000", "Cu -1.258 2.180 0.000", "Cu 2.530 1.461 2.062", "Cu -2.530 -1.461 -2.062", "Cu 0.000 -2.922 2.062", "Cu 2.530 -1.461 -2.062", "Cu -2.530 1.461 2.062", "Cu 0.000 2.922 -2.062", "Cu 1.264 0.730 4.123", "Cu -1.264 -0.730 -4.123", "Cu 0.000 -1.459 4.123", "Cu 1.264 -0.730 -4.123", "Cu -1.264 0.730 4.123", "Cu 0.000 1.459 -4.123", "Cu -3.791 -0.728 2.062", "Cu 2.526 2.919 -2.062", "Cu -2.526 -2.919 2.062", "Cu 3.791 0.728 -2.062", "Cu -1.265 -3.647 -2.062"]}, "run_times": ["r²SCAN relaxation of the perfect crystal, in the DFT code (1 atoms): 12 s on 8 vCPUs (AMD EPYC).", "r²SCAN relaxation of a fault, with single points of it and of the perfect crystal, in the DFT code, in which at least one calculation stopped for want of memory (16 atoms): 551 s on 16 vCPUs (AMD EPYC).", "a search of a guest's sites and forms on the learned potential PET-MAD (192 atoms): 55 s on 16 vCPUs (Intel Xeon).", "r²SCAN runs of the wide cell without a guest, in the DFT code, 2 runs (192 atoms): 81 to 359 s each on 16 vCPUs (AMD EPYC).", "r²SCAN relaxation and single point of a guest at one site, in the DFT code, 5 runs (192 atoms): 2,000 to 2,881 s each on 16 vCPUs (AMD EPYC).", "PBEsol search for the perfect crystal's volume, in the DFT code (1 atoms): 4 s on 8 vCPUs (AMD EPYC).", "PBEsol single points on r²SCAN's structures, in the DFT code, 4 runs (192 atoms): 548 to 1,643 s each on 16 vCPUs (AMD EPYC).", "RPBE search for the perfect crystal's volume, in the DFT code (1 atoms): 6 s on 8 vCPUs (AMD EPYC).", "RPBE single points on r²SCAN's structures, in the DFT code, 4 runs (192 atoms): 501 to 804 s each on 16 vCPUs (AMD EPYC)."]}